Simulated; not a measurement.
{"step": "Ru(hfac)2* + O* → Ru(CF3C(O)CC(CF3)O)(hfac)* + OH*", "abbreviations": {"hfac": "hexafluoroacetylacetonate, C5HO2F6"}, "face": "Ru(0001)", "about": "Part of a network of reactions for the thermal atomic layer deposition of Ru on itself. The slab was cut from the crystal at rev-vdW-DF2's lattice (a = 2.711, c = 4.276 Å), and is 6.4 Å thick, with its lowest 50% of atoms held. In rev-vdW-DF2's tests of this slab with Cl, CO and an adatom, a finer k-mesh than the energies' moved an energy of adsorption by up to 0.01 eV (0.5%), a wider cell (where the site was the same) by 0.01 eV (0.6%), and more held layers by 0.07 eV (3.3%), where the percentages are of those energies' mean size.", "method": "Plane-wave PAW DFT in our DFT code. rev-vdW-DF2 made the structures and vibrations, from starts that learned potentials proposed, and r²SCAN+rVV10, optB88-vdW and RPBE are single points on those structures. optB88-vdW is close kin to rev-vdW-DF2, so their agreement shows little, and RPBE has no dispersion, so it binds large fragments too weakly. A star marks what is adsorbed. Each fragment is alone in its cell on a clean face, where a film that grows is crowded and rough. Energies are electronic, with no zero-point energy unless they say so. The slab is Ru100, with its lowest 50 atoms held, in a cell of 1.59 nm² by 25 Å, with a dipole correction. Its k-mesh is 2×2 shifted for structures and 3×3 shifted for energies, which are extrapolated from a Gaussian smearing of 0.2 eV. Each energy had a search for lower electronic states. rev-vdW-DF2's also tested for a magnet, and the other methods have spin only where it found one. Wavenumbers are with the slab held still, so by the reduced mass the stretch of a bond to one of its atoms is too low, by up to about half where that atom is much the lighter. Reactants and products are each at their lowest found, and apart, from runs that aren't among those timed here. Atoms count as bonded within 1.22 times the sum of their covalent radii plus 0.1 Å, and hollows of different stacking aren't told apart.", "search": "The learned potential PET-MAD began 18 scans and 40 guesses with the bonds half made, and refined the lowest, which it also tried at 24 other places. Another learned potential climbed from 32 copies of the lowest tops. DFT tried 3 of the lowest paths, and a lower one may exist. Moves between sites and conformers are taken to be faster than the step. One calculator jumped between all these structures, which is the likely cause of any warning on its trajectory's energy.", "known_errors": ["Against 15 barriers of small molecules on Ru, Rh, Ir and NiAl, derived from measurements (three are those of functionals that match molecular beams, one of them RPBE), the mean absolute error was 0.41 eV (46% of the mean size) in rev-vdW-DF2, 0.50 (55%) in r²SCAN+rVV10, 0.35 (39%) in optB88-vdW and 0.16 (18%) in RPBE. On average rev-vdW-DF2 put the 7 from the gas 0.56 eV (77%) too low, the 5 splittings on the surface 0.29 eV (31%) too low and the 3 recombinations 0.28 eV (22%) too high. In rev-vdW-DF2, 29 differences between them of over 0.2 eV (0.87 on average) were 58% off, and 86% had the right sign. So rev-vdW-DF2 missed our pass mark (0.2 eV and 25%, with differences under 50% off and 85% right in sign). RPBE met it. Trends between faces are barely tested. No measured case had a halogen, a precursor or a large ligand, or was on Mo or a silicide.", "In all 26 whole reactions that were checked against tabulated enthalpies (of metal halides, carbonyls and RuO₄), all four methods put the way from the gaseous precursor to the film too far uphill, by a mean 1.6 to 1.9 eV a molecule (47% to 57% of the mean size). Their spread doesn't show this error, and how it's shared among the steps is unknown.", "A random 162 steps were searched again on PET-MAD alone, about three times as hard and from another seed. In rev-vdW-DF2 its top was over 0.1 eV lower (about 14% of a typical barrier) in 24, and that much higher in 11. Only 10 of the lower ones were converged saddles that lead to the products, and those were at most 0.5 eV lower.", "As a test of the program alone, VASP made r²SCAN+rVV10 single points on the same structures for 1099 steps of smaller fragments without spin. Its barriers differed from our DFT code's by a mean 0.004 eV (0.6% of their mean size), and by at most 0.03."], "outcome": "The top is a saddle that was converged on DFT's forces, with a negative curvature along its mode. DFT relaxations from its two sides gave the structures before and after it. Those could stop at 0.05 eV/Å, so either may be a shelf and no true minimum.", "top_above_the_reactants_eV": {"rev-vdW-DF2": 2.08, "r²SCAN+rVV10": 2.24, "optB88-vdW": 2.1, "RPBE": 2.11, "range": "0.16 eV, 8% of their mean size (0.16 eV without RPBE)"}, "reaction_energy_eV": {"rev-vdW-DF2": 0.88, "r²SCAN+rVV10": 1.08, "optB88-vdW": 0.9, "RPBE": 0.49, "range": "0.59 eV, 70% of their mean size (0.20 eV without RPBE)", "signs": "agree"}, "rates": {"about": "By transition-state theory, at kT/h over the highest in free energy of the top and the two sides, with no tunnelling, diffusion or count of equivalent paths. Where two fragments meet, a constant is per site, and is to be multiplied by both coverages. The adsorbate's atoms vibrate harmonically on a rigid slab, with imaginary modes and those under 50 cm⁻¹ raised to that, which understates the entropy of what is loosely bound.", "°C": [200, 300, 400], "forward": {"rev-vdW-DF2_zero_point_change_to_the_top_eV": -0.18, "rev-vdW-DF2_prefactor_over_the_top_at_300_°C_per_s": "1.4e+13", "log10_rate_constant_per_s": {"rev-vdW-DF2": [-7.1, -3.5, -1.0], "r²SCAN+rVV10": [-8.8, -4.9, -2.2], "optB88-vdW": [-7.4, -3.8, -1.2], "RPBE": [-7.5, -3.8, -1.2], "range": [1.7, 1.4, 1.2], "range_without_RPBE": [1.7, 1.4, 1.2]}}, "backward": {"rev-vdW-DF2_zero_point_change_to_the_top_eV": -0.12, "rev-vdW-DF2_prefactor_over_the_top_at_300_°C_per_s": "1.7e+12", "log10_rate_constant_per_s": {"rev-vdW-DF2": [0.8, 2.8, 4.2], "r²SCAN+rVV10": [1.3, 3.2, 4.5], "optB88-vdW": [0.8, 2.7, 4.1], "RPBE": [-3.7, -0.9, 1.0], "range": [5.0, 4.1, 3.5], "range_without_RPBE": [0.5, 0.5, 0.4]}}}, "in_rev-vdW-DF2": {"apart": {"Ru(hfac)2*": "Ru to 3 Ru; O to 1 Ru (×4); C to 1 Ru (×6)", "O*": "O to 3 Ru", "Ru(CF3C(O)CC(CF3)O)(hfac)*": "Ru to 3 Ru; O to 1 Ru (×4); C to 1 Ru (×4); C to 2 Ru", "OH*": "O to 3 Ru"}, "along_the_path": {"before": {"eV_against_the_top_on_the_structures_mesh": -2.02, "parting_C4–H5_Å": 1.09, "forming_H5–O30_Å": 2.92, "bonded": "Ru to 3 Ru; O to 1 Ru (×4); C to 1 Ru (×6); O to 3 Ru"}, "top": {"eV_against_the_top_on_the_structures_mesh": 0.0, "parting_C4–H5_Å": 1.55, "forming_H5–O30_Å": 1.15, "bonded": "Ru to 3 Ru; O to 1 Ru (×4); C to 1 Ru (×6); O to 2 Ru"}, "after": {"eV_against_the_top_on_the_structures_mesh": -0.92, "parting_C4–H5_Å": 4.28, "forming_H5–O30_Å": 0.98, "bonded": "Ru to 3 Ru; O to 1 Ru (×4); C to 1 Ru (×5); C to 3 Ru; O to 3 Ru"}}, "at_the_top": {"bonds_to_the_slab_Å": {"Ru1–Ru(s)": [2.52, 2.53, 3.1], "O2–Ru(s)": [2.1], "C3–Ru(s)": [2.19], "C4–Ru(s)": [2.13], "C6–Ru(s)": [2.3], "O7–Ru(s)": [2.19], "O16–Ru(s)": [2.2], "C17–Ru(s)": [2.22], "C18–Ru(s)": [2.22], "C20–Ru(s)": [2.19], "O21–Ru(s)": [2.08], "O30–Ru(s)": [2.02, 2.12]}, "own_bonds_Å": {"Ru1–O2": 2.06, "O2–C3": 1.45, "C3–C4": 1.47, "C4–C6": 1.41, "Ru1–O7": 2.04, "C6–O7": 1.39, "C6–C8": 1.53, "C8–F9": 1.35, "C8–F10": 1.34, "C8–F11": 1.39, "C3–C12": 1.53, "C12–F13": 1.36, "C12–F14": 1.36, "C12–F15": 1.35, "Ru1–O16": 2.07, "O16–C17": 1.38, "C17–C18": 1.44, "C18–C20": 1.48, "Ru1–O21": 2.06, "C20–O21": 1.42, "C20–C22": 1.53, "C22–F23": 1.35, "C22–F24": 1.36, "C22–F25": 1.35, "C17–C26": 1.53, "C26–F27": 1.35, "C26–F28": 1.34, "C26–F29": 1.38, "H5–O30": 1.15}, "bader_charge_e": -2.72, "bader_charges_e": {"Ru1": 0.98, "O2": -0.94, "C3": 0.32, "C4": -0.27, "C6": 0.41, "O7": -0.98, "C8": 1.73, "F9": -0.61, "F10": -0.64, "F11": -0.63, "C12": 1.74, "F13": -0.64, "F14": -0.62, "F15": -0.64, "O16": -1.0, "C17": 0.45, "C18": -0.11, "C20": 0.38, "O21": -0.97, "C22": 1.74, "F23": -0.64, "F24": -0.61, "F25": -0.64, "C26": 1.72, "F27": -0.64, "F28": -0.61, "F29": -0.63, "O30": -0.94}, "work_function_eV": {"clean": 5.29, "with_it": 5.61}, "d_band_centre_of_the_bonded_atoms_when_clean_eV": -1.46, "largest_move_of_a_slab_atom_Å": 0.15, "wavenumbers_cm-1": "1087i 45 48 57 59 60 62 63 66 72 80 84 91 95 139 144 170 175 188 194 206 211 221 245 252 258 269 271 276 311 329 340 344 361 378 384 402 416 422 428 483 485 491 493 496 508 512 517 518 561 571 578 581 613 622 628 634 676 679 726 726 747 770 772 793 876 881 932 944 954 998 1023 1043 1054 1059 1088 1102 1108 1125 1142 1170 1175 1195 1207 1214 1241 1291 1367 1394 3055", "structure_Å": "Ru1 0.00 0.00 2.07; O2 -1.42 1.49 1.94; C3 -1.31 2.93 2.04; C4 0.06 3.47 2.08; H5 0.33 4.99 2.08; C6 1.28 2.75 2.18; O7 1.50 1.38 2.13; C8 2.39 3.35 3.05; F9 2.39 2.75 4.26; F10 2.31 4.67 3.24; F11 3.65 3.11 2.52; C12 -2.20 3.39 3.19; F13 -3.47 2.93 3.08; F14 -1.72 2.93 4.38; F15 -2.25 4.74 3.27; O16 -1.44 -1.48 2.15; C17 -1.13 -2.82 2.18; C18 0.17 -3.44 2.17; H19 0.20 -4.43 2.64; C20 1.50 -2.81 2.06; O21 1.50 -1.40 1.94; C22 2.45 -3.20 3.20; F23 3.70 -2.71 3.01; F24 2.01 -2.71 4.39; F25 2.54 -4.55 3.32; C26 -2.18 -3.54 3.02; F27 -2.01 -4.88 3.07; F28 -2.19 -3.08 4.28; F29 -3.46 -3.33 2.52; O30 0.55 6.03 1.63; Ru(s) -2.02 -1.19 0.05; Ru(s) 0.83 -1.14 -0.01; Ru(s) -0.74 1.20 -0.02; Ru(s) -1.98 3.55 0.04; Ru(s) 0.76 3.49 0.07; Ru(s) 2.07 1.21 0.02; Ru(s) -0.70 -3.55 0.13; Ru(s) 2.04 -3.48 0.05; Ru(s) -0.66 5.93 0.00; Ru(s) 1.97 5.90 0.07"}}, "notes": ["Whatever has over nine atoms other than H is in a wider cell than the rest. Each energy is taken against its own cell's clean slab."], "run_times": ["a search for a fragment's poses with the learned potential PET-MAD (129 atoms): 2,296 s on 16 vCPUs (Intel Xeon).", "a search for a step's saddles with the learned potential PET-MAD (130 atoms): 1,742 s on 16 vCPUs (Intel Xeon).", "rev-vdW-DF2 search for a saddle and its ends in our DFT code, with the learned potential PET-MAD choosing the steps (130 atoms): 2,968 s on 16 vCPUs (AMD EPYC).", "rev-vdW-DF2 relaxation of a slab in our DFT code (100 atoms): 82 s on 16 vCPUs (AMD EPYC).", "rev-vdW-DF2 single point on a slab in our DFT code, with a search for lower electronic states, 2 runs (100 atoms): 47 to 779 s each on 16 vCPUs (AMD EPYC).", "r²SCAN+rVV10 single point on a slab in our DFT code, with a search for lower electronic states, 2 runs (100 to 130 atoms): 266 to 669 s each on 16 vCPUs (AMD EPYC, Intel Xeon).", "optB88-vdW single point on a slab in our DFT code, with a search for lower electronic states, 2 runs (100 to 130 atoms): 78 to 420 s each on 16 vCPUs (AMD EPYC, Intel Xeon).", "RPBE single point on a slab in our DFT code, with a search for lower electronic states, 2 runs (100 to 130 atoms): 54 to 142 s each on 16 vCPUs (AMD EPYC, Intel Xeon).", "searches for saddles and their ends with a learned potential, and not DFT (130 atoms): 20 s on one shared H100.", "a run of our DFT code that needed more memory (130 atoms): 1,113 s on 16 vCPUs (AMD EPYC).", "rev-vdW-DF2 single point on a slab in our DFT code, with a search for lower electronic states (130 atoms): 1,131 s on 32 vCPUs (Intel Xeon).", "rev-vdW-DF2 force constants of an adsorbate by finite differences in our DFT code, 5 runs (130 atoms): 1,552 to 2,816 s each on 16 vCPUs (AMD EPYC, Intel Xeon)."]}